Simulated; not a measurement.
{"formula": "C16H15NO8", "space_group": "P-1", "property": "relaxed structure and formation energy", "method": {"name": "r²SCAN+rVV10", "program": "dft", "known_error": "On molecular and organic crystals with hydrogen in our tests, none with a Hubbard U, it put 14 formation energies 0.1 eV per atom below their measured enthalpies, and made volumes 5% too small, on average. Its competing phases and elements may have used any of our builds. Put on one zero, their energies agreed within 0.13 meV per atom in nine of ten, but about one magnetic run in fifty ended in another state."}, "notes": ["The hull is built from a list of measured and predicted phases of these elements, in the same method. Most of those were relaxed by a learned potential and then loosely by DFT, which in a few left the potential's cell as it was.", "The formation energy leaves out zero-point energy, which matters with so much hydrogen, and in our tests those of compounds rich in N–H bonds lay 0.06 to 0.19 eV per atom below their measured enthalpies.", "The cohesive energy is relative to free atoms, and not to free molecules.", "An organic compound can lie far above the hull and still keep, since its bonds change only over high barriers.", "The groups are judged by their atoms' distances, and leave out bonds to metals.", "A label such as C1 counts that element's sites, in the structure's order.", "The formation energy is relative to graphite, H₂ molecules, O₂ molecules and N₂ molecules.", "Our list of phases has no other structure of this formula, so none was compared.", "In a crystal of molecules, the gap in r²SCAN+rVV10 was typically 35 to 45% narrower than by G₀W₀ in our tests."], "structure": {"cell": {"a": 4.933, "b": 11.026, "c": 13.124, "alpha": 88.75, "beta": 83.2, "gamma": 80.17}, "sites": [["C", "2i", 0.0218, 0.3128, 0.4564], ["C", "2i", 0.063, 0.3482, 0.6332], ["C", "2i", 0.0819, 0.6263, 0.4516], ["C", "2i", 0.1159, 0.6656, 0.6385], ["C", "2i", 0.177, 0.2442, 0.0093], ["C", "2i", 0.1898, 0.7577, 0.1837], ["C", "2i", 0.2175, 0.6332, 0.2075], ["C", "2i", 0.2641, 0.2269, 0.4508], ["C", "2i", 0.3057, 0.2629, 0.6288], ["C", "2i", 0.3467, 0.932, 0.8082], ["C", "2i", 0.3372, 0.89, 0.4762], ["C", "2i", 0.3707, 0.4096, 0.9116], ["C", "2i", 0.3843, 0.799, 0.1123], ["C", "2i", 0.3931, 0.2844, 0.9345], ["C", "2i", 0.4048, 0.2014, 0.5364], ["C", "2i", 0.4347, 0.5478, 0.1588], ["H", "2i", 0.0371, 0.863, 0.7642], ["H", "2i", 0.0206, 0.823, 0.2213], ["H", "2i", 0.037, 0.9755, 0.4108], ["H", "2i", 0.0813, 0.1038, 0.0848], ["H", "2i", 0.1979, 0.4746, 0.9475], ["H", "2i", 0.2711, 0.5592, 0.4457], ["H", "2i", 0.2846, 0.389, 0.1963], ["H", "2i", 0.3439, 0.1799, 0.3793], ["H", "2i", 0.371, 0.9749, 0.8795], ["H", "2i", 0.361, 0.8956, 0.0928], ["H", "2i", 0.3839, 0.6305, 0.8576], ["H", "2i", 0.4287, 0.9837, 0.743], ["H", "2i", 0.416, 0.2452, 0.6958], ["H", "2i", 0.427, 0.5846, 0.7027], ["H", "2i", 0.4629, 0.838, 0.8059], ["O", "2i", 0.0122, 0.7184, 0.719], ["O", "2i", 0.0104, 0.6837, 0.944], ["O", "2i", 0.0353, 0.5845, 0.2783], ["O", "2i", 0.0569, 0.9322, 0.8064], ["O", "2i", 0.2062, 0.1231, 0.0217], ["O", "2i", 0.217, 0.9164, 0.393], ["O", "2i", 0.2461, 0.936, 0.5611], ["O", "2i", 0.35, 0.5882, 0.6306], ["N", "2i", 0.4653, 0.4231, 0.1895]], "relaxed_in": "r²SCAN+rVV10", "before_relaxation": {"source": "a measured one from the Crystallography Open Database", "space_group": "P-1", "cell": {"a": 4.989, "b": 11.267, "c": 13.413, "alpha": 89, "beta": 82.5, "gamma": 79.34}, "sites": [["C", "2i", 0.0248, 0.3126, 0.4557], ["C", "2i", 0.0563, 0.348, 0.6291], ["C", "2i", 0.0833, 0.627, 0.4539], ["C", "2i", 0.109, 0.6652, 0.6382], ["C", "2i", 0.1845, 0.2491, 0.0069], ["C", "2i", 0.1943, 0.7549, 0.1896], ["C", "2i", 0.2255, 0.6327, 0.2126], ["C", "2i", 0.2654, 0.2276, 0.4504], ["C", "2i", 0.2993, 0.2637, 0.6252], ["C", "2i", 0.3287, 0.9349, 0.8078], ["C", "2i", 0.3401, 0.8891, 0.4775], ["C", "2i", 0.3684, 0.4107, 0.9076], ["C", "2i", 0.3847, 0.7945, 0.1177], ["C", "2i", 0.3947, 0.2876, 0.9302], ["C", "2i", 0.402, 0.2025, 0.5346], ["C", "2i", 0.4422, 0.5492, 0.1635], ["H", "2i", 0.036, 0.8554, 0.7711], ["H", "2i", 0.0445, 0.8108, 0.2228], ["H", "2i", 0.0804, 0.9648, 0.4075], ["H", "2i", 0.1124, 0.1148, 0.0694], ["H", "2i", 0.22, 0.4669, 0.9413], ["H", "2i", 0.25, 0.5696, 0.4493], ["H", "2i", 0.3053, 0.3943, 0.2001], ["H", "2i", 0.3377, 0.1861, 0.3889], ["H", "2i", 0.3518, 0.9818, 0.8659], ["H", "2i", 0.3641, 0.8777, 0.1012], ["H", "2i", 0.3787, 0.6239, 0.8468], ["H", "2i", 0.3888, 0.9751, 0.7457], ["H", "2i", 0.393, 0.2481, 0.6826], ["H", "2i", 0.4032, 0.5825, 0.6853], ["H", "2i", 0.4396, 0.8537, 0.8097], ["O", "2i", 0.0001, 0.7165, 0.7172], ["O", "2i", 0.0017, 0.6803, 0.9469], ["O", "2i", 0.0456, 0.5849, 0.2829], ["O", "2i", 0.0478, 0.9265, 0.8107], ["O", "2i", 0.2212, 0.1307, 0.0199], ["O", "2i", 0.227, 0.9143, 0.3946], ["O", "2i", 0.2433, 0.9355, 0.5596], ["O", "2i", 0.3424, 0.5892, 0.6296], ["N", "2i", 0.4765, 0.4257, 0.194]]}}, "values": {"formation_energy_eV_per_atom": -0.449, "energy_above_hull_meV_per_atom": 192, "cohesive_energy_eV_per_atom": 5.1, "band_gap_eV": 2.31, "gap_is_direct": false, "least_direct_gap_eV": 2.43, "density_g_per_cm3": 1.66, "volume_Å3_per_atom": 8.73, "magnetic_order": "none", "covalent_groups_of_non_metals_per_formula_unit": {"C15H11NO7": 1, "CH4O": 1}, "dimensions_of_bonding": 0, "is_polar": false, "nearest_neighbours_Å": {"H–O": 0.98, "H–N": 1.02, "C–H": 1.08, "C–O": 1.22, "C–C": 1.39}, "neighbours": {"C1, C14 and C15": "3 C at 1.39 to 1.48 Å", "C2 and C7": "1 O at 1.38 Å and 2 C at 1.39 to 1.40 Å", "C3, C6, C8, C9, C12 and C13": "1 H at 1.08 Å and 2 C at 1.39 to 1.40 Å (C–C–C 119 to 121°)", "C4, C5 and C11": "2 O at 1.22 to 1.33 Å (123 to 124° apart) and 1 C at 1.48 Å", "C10": "3 H at 1.09 Å and 1 O at 1.43 Å", "C16": "2 C at 1.39 and 1.40 Å and 1 N at 1.41 Å", "H1, H3 and H4": "1 O at 0.98 to 1.01 Å, facing 1 O at 1.57 to 1.74 Å (O–H···O 165 to 178°)", "H2, H5, H6, H8, H9, H10, H12, H13 and H15": "1 C at 1.08 to 1.09 Å", "H7 and H11": "1 N at 1.02 Å, facing 1 O at 2.05 to 2.22 Å (N–H···O 151 to 159°)", "H14": "1 O at 1.06 Å, facing 1 N at 1.56 Å (O–H···N 178°)", "O1, O2 and O7": "1 C at 1.22 to 1.24 Å", "O3": "2 C at 1.38 Å (117° apart)", "O4, O5, O6 and O8": "1 H at 0.98 to 1.06 Å and 1 C at 1.31 to 1.43 Å", "N": "2 H at 1.02 Å (111° apart) and 1 C at 1.41 Å"}, "lowest_mixture_of_other_formulas": [{"formula": "H2O", "space_group": "R-3", "share_of_atoms": 0.375, "formation_energy_eV_per_atom": -1.067, "structure_is_from": "the Materials Project"}, {"formula": "C", "share_of_atoms": 0.375}, {"formula": "NH4HCO3", "space_group": "Pccn", "share_of_atoms": 0.25, "formation_energy_eV_per_atom": -0.965, "structure_is_from": "the Materials Project"}], "energy_above_that_mixture_meV_per_atom": 192}, "measured": ["Measured at 110 K: a = 4.989 Å, b = 11.267 Å, c = 13.413 Å, α = 89.00°, β = 82.50° and γ = 79.34° (Karmakar et al., Crystal Growth & Design, 2011; COD 4500839). The relaxed volume is 4.9% smaller. In the measured cell, the relaxed fractional coordinates put every atom but H within 0.13 Å of its measured place, and every H within 0.29 Å. A measured place of H is often rough, above all where it was found with X-rays, which hardly see H and put it too near the atom that it is bonded to."], "notes_on_the_results": {"notes": ["DFT reaches this structure both by itself and after a learned potential has taken the relaxation's first steps. No distortion of lower symmetry was looked for, except any that an order of spins or orbitals brings, so the crystal may be unstable against one.", "The strongest bonds, judged by their lengths, form separate C₁₅H₁₁O₇N and CH₄O groups, and the shortest contact between those is H–N at 1.56 Å. That joins two of one kind of part, and not parts of different kinds. Between atoms other than H it is O–O at 2.58 Å.", "No moments survive from a start with parallel spins.", "The band gap is indirect, from the zone-boundary point k = (0.5, 0, 0.5) to the zone-boundary point k = (0, 0, 0.5). The least direct gap lies at the zone-boundary point k = (0, 0, 0.5). Here k is in the reciprocal axes of the conventional cell."]}, "run_times": {"relaxation_and_ground_state": ["The learned potential PET-MAD, first guess at the structure, which DFT may not use (80 atoms): 73 s on 4 vCPUs (AMD EPYC).", "r²SCAN+rVV10 single point, 2 runs (80 atoms, 16 k-points, spin-polarised): 21 to 22 s each on 16 vCPUs (Intel Xeon).", "r²SCAN+rVV10 relaxation, 4 runs (80 atoms): from 26 s (16 k-points, 2 steps) to 96 s (16 k-points, 14 steps) on 16 vCPUs, summing to 4.0 min.", "r²SCAN+rVV10 single point with band energies, 3 runs (80 atoms, 16 k-points): from 11 s (bands at 15 k-points) to 34 s (bands at 29 k-points) on 16 vCPUs, summing to 74 s.", "Together these used 99 vCPU-minutes."]}}